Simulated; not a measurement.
{"formula": "C2H2N8O3Pb", "space_group": "C2/c", "property": "electric field gradients and quadrupole couplings", "method": {"name": "r²SCAN+rVV10", "program": "dft", "known_error": "In our tests on 74 crystals, 83 quadrupole couplings of various elements lay typically 10% from the measured ones, and within 25% four times in five, though small ones can be far off."}, "notes": ["The gradients are for atoms at rest. Vzz is the tensor's principal value of largest size. A coupling is the size of eQVzz/h, for the isotope's tabulated quadrupole moment Q (Stone, IAEA, INDC(NDS)-0833, 2021). A site's number counts its element's sites in the structure's order.", "Spin–orbit coupling is left out, which can move the gradients at and beside Pb. In our tests it moved some heavy elements' by next to nothing, and Bi's in Bi₂Se₃ by over half.", "We haven't compared a gradient at Pb with measurement, so the known error doesn't cover it.", "Our tests had no ²H, and no ¹⁴N in a molecule. Where water or a CH₃, NH₃ or NH₄ group turns, a measured coupling is an average, and can be far smaller.", "The remaining notes are on the crystal's structure and ground state.", "The gap in r²SCAN+rVV10 is typically 20 to 30% too narrow, by our tests."], "caution": "Some of these results are doubtful; see the notes after them.", "structure": {"cell": {"a": 14.314, "b": 6.464, "c": 8.454, "beta": 121.34}, "sites": [["Pb", "4e", 0, 0.1003, 0.25], ["C", "8f", 0.2421, 0.2382, 0.91], ["O", "4e", 0, 0.481, 0.25], ["O", "8f", 0.0744, 0.2109, 0.0239], ["N", "8f", 0.1483, 0.1992, 0.753], ["N", "8f", 0.1708, 0.2026, 0.6185], ["N", "8f", 0.1789, 0.2428, 0.1317], ["N", "8f", 0.2252, 0.2623, 0.3148], ["H", "8f", 0.0179, 0.4258, 0.853]], "relaxed_in": "r²SCAN+rVV10", "starting_structure": "a measured one from the Crystallography Open Database"}, "values": {"sites": {"Pb": {"Vzz_1e21_V_per_m2": 9.47, "asymmetry": 0.85}, "C": {"Vzz_1e21_V_per_m2": 1.43, "asymmetry": 0.46}, "O1": {"Vzz_1e21_V_per_m2": -15.3, "asymmetry": 0.65, "isotope": "17O", "quadrupole_coupling_size_MHz": 9.46, "highest_NQR_line_MHz": 2.65}, "O2": {"Vzz_1e21_V_per_m2": 26.0, "asymmetry": 0.16, "isotope": "17O", "quadrupole_coupling_size_MHz": 16.1, "highest_NQR_line_MHz": 4.81}, "N1": {"Vzz_1e21_V_per_m2": -8.14, "asymmetry": 0.55, "Vzz_axis": "at 43° to its shortest bond (to C)", "isotope": "14N", "quadrupole_coupling_size_MHz": 4.02, "highest_NQR_line_MHz": 3.57}, "N2": {"Vzz_1e21_V_per_m2": -7.89, "asymmetry": 0.73, "Vzz_axis": "at 55° to its shortest bond (to N)", "isotope": "14N", "quadrupole_coupling_size_MHz": 3.9, "highest_NQR_line_MHz": 3.64}, "N3": {"Vzz_1e21_V_per_m2": -5.59, "asymmetry": 0.54, "Vzz_axis": "at 90° to its shortest bond (to O)", "isotope": "14N", "quadrupole_coupling_size_MHz": 2.76, "highest_NQR_line_MHz": 2.45}, "N4": {"Vzz_1e21_V_per_m2": -7.84, "asymmetry": 0.98, "isotope": "14N", "quadrupole_coupling_size_MHz": 3.87, "highest_NQR_line_MHz": 3.85}, "H": {"Vzz_1e21_V_per_m2": 3.64, "asymmetry": 0.13, "isotope": "2H", "quadrupole_coupling_size_MHz": 0.251, "highest_NQR_line_MHz": 0.197}}}, "ground_state": {"method": "r²SCAN+rVV10", "program": "dft", "energy_above_hull_meV_per_atom": 492, "magnetic_order": "none"}, "notes_on_the_results": {"notes": ["By Löwdin's projections, N1's p orbital along the axis of Vzz holds 1.51 electrons, and the two across it 1.13 each on average; N2's p orbital along the axis of Vzz holds 1.44 electrons, and the two across it 1.08 each on average; N4's p orbital along the axis of Vzz holds 1.44 electrons, and the two across it 1.08 each on average. These counts move charge from anions to cations, so they compare only between sites with like neighbours, and to about 0.03 electron. In our tests such counts followed large changes of a gradient, but not always those of about 10%.", "Where the asymmetry is near 1, Vzz's sign and axis say little."]}, "run_times": {"this_property": ["r²SCAN+rVV10 single point with electric field gradients (32 atoms, 120 k-points): 15 s on 16 vCPUs (AMD EPYC).", "r²SCAN+rVV10 single point (32 atoms, 120 k-points): 20 s on 16 vCPUs (AMD EPYC).", "Together these used 9.3 vCPU-minutes."]}}